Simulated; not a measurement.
{"formula": "RbAgPdF5", "space_group": "Imma", "property": "band gap", "method": {"name": "HSE06, without phonons or spin–orbit coupling", "program": "dft", "known_error": "In our tests HSE06 and r²SCAN disagreed on which magnets are half-metals, as on Co₂MnSi and Co₂FeSi, and we have no test of one spin's gap against measurement."}, "notes": ["HSE06 exaggerates a metal's splitting of the spins, and can make a half-metal of one that really has no such gap, or no moments.", "The calculation keeps the crystal's symmetry, so it could miss a gap that needs orbitals or charges to order, or atoms to pair.", "Spin–orbit coupling, which is left out, can open a gap in a partly filled 4d or 5d shell.", "The remaining notes are on the crystal's structure and ground state.", "Without a U, r²SCAN can turn an insulating oxide or halide with moments into a metal.", "r²SCAN can give a metal moments that are too large, or that the real one lacks, and can choose the wrong order."], "structure": {"cell": {"a": 6.377, "b": 7.743, "c": 11.015}, "sites": [["Rb", "4e", 0, 0.25, 0.5863], ["Ag", "4a", 0, 0, 0], ["Pd", "4c", 0.25, 0.25, 0.25], ["F", "4e", 0, 0.25, 0.9212], ["F", "16j", 0.2225, 0.0726, 0.3749]], "relaxed_in": "r²SCAN", "starting_structure": "a calculated one, made by putting other elements into a structure from the Materials Project or the Crystallography Open Database and relaxing it with the learned potential PET-OMat"}, "values": {"band_gap_eV": 0.0, "gap_of_one_spin_eV": 3.59, "sizes_of_the_largest_moments_within_atomic_spheres_μB": {"Ag": 0.49, "Pd": 0.19, "F": 0.17}}, "ground_state": {"method": "r²SCAN", "program": "dft", "energy_above_hull_meV_per_atom": 55, "band_gap_eV": 0.0, "magnetic_order": "ferromagnetic"}, "notes_on_the_results": {"notes": ["The valence and conduction bands overlap, by at least 0.55 eV.", "It is a half-metal in HSE06: the majority spin has a gap of 3.59 eV, with the Fermi level about 0.8 eV above the gap's lower edge.", "In r²SCAN it is a half-metal too."]}, "run_times": {"this_property": ["HSE06 single point with band energies (16 atoms, 75 k-points, bands at 8 k-points, spin-polarised): 1.9 min on 16 vCPUs (Intel Xeon).", "HSE06 single point with band energies (16 atoms, 75 k-points, bands at 8 k-points, spin-polarised): 62 s on 32 vCPUs (AMD EPYC).", "PBEsol+U single point, 2 runs (16 atoms, 16 k-points, spin-polarised): 9 to 15 s each on 4 vCPUs (Intel Xeon).", "PBEsol+U search for the lowest filling of the orbitals (16 atoms, 16 k-points, spin-polarised, light settings): 77 s on 4 vCPUs (Intel Xeon).", "Together these used 70 vCPU-minutes."]}}